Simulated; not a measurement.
{"material": "amorphous SiO₂/largely crystalline HfO₂ with an oxide layer of Tl, at 3.6×10¹⁴ cations/cm²", "family": "thinner and thicker dipole layers between amorphous silica and largely crystalline hafnia", "design": {"dopant": "Tl", "codopant": null, "share": 50, "cations": 4}, "added_cations_1e14_per_cm2": {"Tl": 3.63}, "method": "Learned potentials made this structure. NEP89 quenched the two films, and PET-MAD relaxed them, and then, with every mass set to 25 u, melted the middle of the stack at 5000 K, held it at 3200 K for 4.5 ps, cooled it to 1400 K in 9 ps and then to 100 K, and relaxed it. r²SCAN at 500 eV (PAW, Γ point, dipole correction) then relaxed it for up to 12 steps, towards 0.12 eV/Å. Atoms tagged 0 stayed where the potentials put them, and those tagged 2 moved as one body. The undoped stacks' and crystalline oxides' values were calculated beforehand in the DFT code, with the same PAW files. A threshold shift is the vacuum step of a blank, which is the same stack with a layer of HfO₂, less this stack's. The blank's layer has as many cations as this one. What HSE06 adds to the blank is taken from a blank with eight. No cell was tested for whether bonds still join the silica to the hafnia.", "check_against_measurements": "At this dose the method failed its check. With La, Al and Y, mean shifts from the blank were 0.165 V off, where predicting no shift gives 0.166, though the three came out in the measured order. From the stack with no layer, which wasn't the check's zero, they were 0.05 V off. The measured values were interpolated or scaled from other doses, and the other elements and quantities are unchecked at this one. No measured shift was compared for Tl.", "limits": "There is no silicon channel, gate metal or fixed charge, and the layer was put at the interface by hand. The potentials have no explicit long-range electrostatics. PET-MAD's energies favour large dipoles more than r²SCAN's do, so it probably exaggerates differences between layers. The slab's free faces can set its gap. The melt's height is fixed by an assumed volume for each oxide, which the added thickness mostly repeats.", "note": "This is one small glass. Its step scatters from glass to glass by 0.6 to 1.2 V, depending on the layer, so only the mean of many is a prediction. A state's shares are as the DFT code divides it among the atoms, and another division would give other shares.", "zero_of_the_shifts": "The blank only adds HfO₂ to HfO₂, which should shift nothing, yet its vacuum step lies 0.21 ± 0.05 V from that of the stack with no layer, for an unknown cause. So the zero of these shifts is unsure by about that much, and those from the blank were mostly more negative than the measured ones.", "threshold_shift_of_all_cells_V": {"mean": -0.675, "standard_error": 0.078, "cells": 127, "mean_from_the_stack_with_no_layer": -0.463}, "r2SCAN": {"vacuum_step_hafnia_less_silica_eV": -1.066, "slab_gap_eV": 3.545, "highest_filled_state_shares": {"O": 0.6, "Si": 0.0, "Hf": 0.05, "Tl": 0.35}, "lowest_empty_state_shares": {"O": 0.39, "Si": 0.0, "Hf": 0.6, "Tl": 0.01}, "threshold_shift_V": -0.017, "largest_force_left_eV_per_angstrom": 0.045, "dopants": {"Tl": {"effective_coordination_number": 4.34, "oxygen_bond_angstrom": 2.725, "share_of_its_oxygens_on_Si": 0.25, "share_of_its_oxygens_on_Hf": 0.88}}, "Si_O_Si_bridges": 45, "oxygens_on_one_Si": 6, "O_O_bonds": 0}, "structure_from_the_learned_potentials": {"cell_angstrom": [10.5, 10.5, 28.0], "elements": "O O Si Si Si Si O Si O O O Si O O O O O O O O Si Si Si Si O O O O O O O Si O O O O O O Si O Si O O O Si Si Si Si O O Si Si Si O O O Si O O O O O O Si Si Si O O O O O O Hf O O O Hf O Hf O O Hf Hf O Hf O O O O Hf O Hf Hf O O O O O O O O O O O O O O O O Hf O O Hf Hf O Hf O O O O Hf Hf Hf O Hf Hf Hf Hf O O O O O O Hf O O O O Hf Hf O O Hf Tl Tl O O Tl Tl", "tags": "010000111110011101010010010000100010011011011011111011111011000100110000112111222221222122211122112221212111111212222112121212211211222112112121111111", "positions_angstrom": [[1.488, 1.186, 7.02], [3.795, 1.15, 10.379], [5.208, 3.607, 6.364], [2.001, 6.512, 8.585], [0.108, 1.765, 7.715], [2.524, 10.424, 6.794], [0.315, 3.826, 11.211], [8.018, 1.119, 11.968], [3.502, 3.284, 11.734], [4.77, 9.283, 9.795], [6.904, 2.332, 11.976], [10.142, 4.735, 8.015], [2.964, 9.984, 8.313], [9.636, 8.687, 10.498], [6.974, 8.189, 10.636], [9.823, 0.646, 14.736], [0.076, 7.246, 5.221], [9.898, 8.789, 13.091], [6.92, 10.474, 6.233], [5.721, 9.904, 12.163], [5.449, 0.636, 6.567], [6.545, 5.991, 6.506], [4.169, 4.72, 11.611], [3.738, 6.014, 6.229], [5.057, 3.62, 7.981], [6.698, 3.906, 9.98], [7.717, 6.801, 5.75], [5.443, 2.107, 5.888], [2.614, 6.814, 5.397], [1.752, 9.341, 5.863], [2.402, 7.134, 9.968], [5.653, 4.68, 9.044], [9.348, 0.839, 7.206], [1.266, 7.563, 7.589], [1.484, 9.863, 14.538], [9.539, 5.99, 7.194], [3.376, 6.123, 7.814], [4.362, 7.766, 11.752], [9.645, 4.935, 10.979], [9.103, 8.836, 6.336], [5.491, 8.76, 11.107], [0.2, 1.811, 9.359], [10.342, 3.314, 7.234], [9.503, 1.707, 11.806], [6.908, 3.9, 11.576], [9.23, 7.217, 6.15], [3.156, 1.717, 11.779], [10.366, 9.654, 14.436], [4.491, 5.176, 10.075], [9.251, 4.735, 9.402], [0.273, 2.216, 10.953], [4.172, 0.146, 9.192], [2.855, 7.222, 11.501], [8.32, 4.616, 11.88], [10.131, 6.394, 11.535], [1.566, 8.059, 12.058], [10.434, 7.99, 11.767], [7.96, 9.428, 8.43], [1.558, 1.524, 11.638], [7.859, 0.155, 10.695], [6.523, 4.466, 5.938], [3.907, 4.44, 5.802], [3.986, 0.092, 6.047], [8.132, 9.204, 10.036], [1.427, 7.761, 5.973], [8.323, 10.082, 7.004], [5.654, 4.648, 12.325], [3.041, 5.746, 12.19], [5.176, 6.732, 6.039], [1.083, 5.178, 8.625], [6.45, 5.825, 8.157], [5.37, 0.556, 8.186], [7.378, 1.424, 18.623], [1.039, 8.299, 17.857], [7.533, 4.141, 20.957], [5.433, 9.49, 15.044], [5.785, 9.674, 16.972], [9.222, 5.366, 19.054], [7.534, 7.922, 22.336], [0.539, 6.675, 20.754], [4.034, 4.147, 20.966], [5.784, 5.258, 21.24], [4.032, 7.925, 22.342], [9.727, 8.747, 15.652], [5.784, 0.013, 21.248], [0.534, 4.146, 20.966], [9.283, 1.376, 22.728], [5.731, 2.518, 18.444], [2.283, 1.381, 22.736], [4.033, 2.677, 22.36], [5.784, 1.378, 22.726], [0.371, 6.605, 18.643], [7.46, 6.559, 18.559], [2.623, 2.757, 18.499], [2.284, 9.073, 22.773], [2.284, 3.825, 22.779], [7.576, 0.127, 16.944], [3.697, 1.114, 13.192], [9.28, 3.821, 22.778], [0.536, 9.4, 20.956], [4.026, 1.428, 20.773], [6.494, 7.954, 17.418], [2.282, 6.631, 22.719], [2.132, 2.752, 15.747], [7.532, 1.423, 20.771], [8.205, 2.594, 17.273], [0.191, 3.241, 17.871], [5.874, 5.579, 19.133], [3.416, 5.423, 16.513], [2.053, 4.253, 17.21], [6.222, 1.84, 15.094], [4.022, 6.676, 20.755], [9.935, 9.377, 17.543], [0.536, 7.923, 22.341], [5.786, 9.069, 22.768], [2.284, 0.019, 21.254], [7.534, 9.396, 20.95], [3.912, 0.425, 16.853], [0.447, 5.575, 16.801], [4.032, 9.4, 20.956], [5.562, 0.478, 13.79], [0.534, 2.676, 22.36], [4.069, 1.427, 18.693], [9.285, 6.626, 22.708], [0.8, 1.593, 18.74], [9.284, 5.257, 21.24], [2.283, 5.263, 21.245], [2.248, 0.834, 15.701], [5.765, 0.014, 18.99], [5.787, 3.823, 22.779], [7.891, 5.701, 16.775], [9.101, 7.946, 18.606], [5.782, 6.629, 22.706], [0.535, 1.428, 20.773], [7.534, 2.674, 22.356], [8.989, 3.478, 15.029], [0.819, 0.481, 17.047], [9.282, 9.066, 22.766], [7.688, 0.541, 13.442], [8.205, 1.692, 15.314], [9.285, 0.013, 21.249], [9.422, 0.444, 19.004], [7.532, 6.67, 20.752], [9.28, 4.292, 16.802], [2.262, 7.11, 15.151], [5.594, 4.245, 16.224], [2.019, 5.458, 19.027], [2.343, 0.302, 19.223], [7.599, 7.229, 14.743], [3.921, 7.267, 18.38]]}, "structure_after_r2SCAN": {"cell_angstrom": [10.5, 10.5, 28.0], "elements": "O O Si Si Si Si O Si O O O Si O O O O O O O O Si Si Si Si O O O O O O O Si O O O O O O Si O Si O O O Si Si Si Si O O Si Si Si O O O Si O O O O O O Si Si Si O O O O O O Hf O O O Hf O Hf O O Hf Hf O Hf O O O O Hf O Hf Hf O O O O O O O O O O O O O O O O Hf O O Hf Hf O Hf O O O O Hf Hf Hf O Hf Hf Hf Hf O O O O O O Hf O O O O Hf Hf O O Hf Tl Tl O O Tl Tl", "tags": "010000111110011101010010010000100010011011011011111011111011000100110000112111222221222122211122112221212111111212222112121212211211222112112121111111", "positions_angstrom": [[1.488, 1.186, 7.02], [3.832, 1.129, 10.403], [5.208, 3.607, 6.364], [2.001, 6.512, 8.585], [0.108, 1.765, 7.715], [2.524, 10.424, 6.794], [0.329, 3.755, 11.192], [8.036, 1.066, 11.953], [3.55, 3.214, 11.842], [4.764, 9.244, 9.732], [6.954, 2.298, 11.934], [10.142, 4.735, 8.015], [2.964, 9.984, 8.313], [9.653, 8.616, 10.453], [6.982, 8.15, 10.6], [9.779, 0.276, 14.807], [0.076, 7.246, 5.221], [9.843, 8.597, 13.051], [6.92, 10.474, 6.233], [5.723, 9.927, 12.042], [5.449, 0.636, 6.567], [6.545, 5.991, 6.506], [4.188, 4.659, 11.631], [3.738, 6.014, 6.229], [5.057, 3.62, 7.981], [6.715, 3.912, 9.967], [7.717, 6.801, 5.75], [5.443, 2.107, 5.888], [2.614, 6.814, 5.397], [1.752, 9.341, 5.863], [2.431, 7.101, 9.967], [5.653, 4.68, 9.044], [9.348, 0.839, 7.206], [1.266, 7.563, 7.589], [1.484, 9.548, 14.476], [9.539, 5.99, 7.194], [3.376, 6.123, 7.814], [4.385, 7.742, 11.72], [9.668, 4.865, 10.957], [9.103, 8.836, 6.336], [5.498, 8.734, 11.041], [0.205, 1.77, 9.355], [10.342, 3.314, 7.234], [9.54, 1.626, 11.823], [6.936, 3.865, 11.559], [9.23, 7.217, 6.15], [3.185, 1.645, 11.822], [10.37, 9.33, 14.435], [4.47, 5.103, 10.082], [9.248, 4.691, 9.388], [0.294, 2.145, 10.956], [4.172, 0.146, 9.192], [2.879, 7.187, 11.499], [8.349, 4.577, 11.874], [10.193, 6.312, 11.465], [1.572, 8.018, 12.022], [10.448, 7.903, 11.712], [7.96, 9.428, 8.43], [1.591, 1.47, 11.631], [7.903, 0.116, 10.671], [6.523, 4.466, 5.938], [3.907, 4.44, 5.802], [3.986, 0.092, 6.047], [8.151, 9.163, 10.022], [1.427, 7.761, 5.973], [8.323, 10.082, 7.004], [5.689, 4.617, 12.315], [3.07, 5.71, 12.19], [5.176, 6.732, 6.039], [1.083, 5.178, 8.625], [6.45, 5.825, 8.157], [5.37, 0.556, 8.186], [7.417, 0.995, 18.606], [1.11, 7.869, 17.822], [7.59, 3.693, 20.921], [5.536, 9.183, 14.939], [5.835, 9.294, 16.894], [9.265, 4.949, 19.014], [7.591, 7.474, 22.3], [0.595, 6.227, 20.718], [4.09, 3.698, 20.93], [5.841, 4.809, 21.204], [4.088, 7.476, 22.305], [9.801, 8.336, 15.616], [5.841, -0.435, 21.212], [0.59, 3.697, 20.93], [9.34, 0.928, 22.692], [5.775, 2.084, 18.493], [2.339, 0.932, 22.7], [4.09, 2.228, 22.324], [5.84, 0.93, 22.69], [0.426, 6.19, 18.621], [7.508, 6.189, 18.519], [2.69, 2.323, 18.443], [2.34, 8.625, 22.736], [2.34, 3.377, 22.743], [7.599, -0.233, 16.889], [3.688, 0.954, 13.214], [9.337, 3.373, 22.742], [0.593, 8.951, 20.92], [4.083, 0.979, 20.737], [6.531, 7.576, 17.358], [2.339, 6.182, 22.683], [2.139, 2.373, 15.704], [7.589, 0.975, 20.735], [8.235, 2.232, 17.315], [0.249, 2.823, 17.854], [5.933, 5.173, 19.069], [3.373, 5.065, 16.426], [2.089, 3.84, 17.179], [6.208, 1.566, 15.142], [4.078, 6.227, 20.719], [10.026, 8.968, 17.507], [0.592, 7.475, 22.305], [5.842, 8.621, 22.732], [2.34, -0.429, 21.218], [7.59, 8.948, 20.914], [3.961, 0.034, 16.78], [0.484, 5.168, 16.782], [4.089, 8.952, 20.92], [5.56, 0.264, 13.796], [0.59, 2.228, 22.324], [4.114, 0.976, 18.658], [9.342, 6.178, 22.672], [0.866, 1.175, 18.71], [9.34, 4.808, 21.204], [2.34, 4.815, 21.209], [2.299, 0.472, 15.646], [5.808, -0.432, 18.932], [5.843, 3.374, 22.742], [7.952, 5.345, 16.748], [9.168, 7.545, 18.568], [5.838, 6.18, 22.67], [0.592, 0.98, 20.737], [7.59, 2.226, 22.32], [9.025, 3.133, 15.048], [0.899, 0.072, 17.017], [9.339, 8.618, 22.73], [7.679, 0.443, 13.399], [8.199, 1.378, 15.334], [9.342, -0.435, 21.213], [9.488, 0.007, 18.966], [7.589, 6.221, 20.716], [9.312, 3.907, 16.835], [2.067, 6.611, 15.072], [5.613, 3.913, 16.379], [2.074, 5.029, 18.994], [2.401, -0.134, 19.186], [7.612, 6.829, 14.706], [3.947, 6.857, 18.329]]}, "run_times": ["melt and quench of 2 cells with the learned potential PET-MAD, 64 runs (150 atoms): 1,851 to 4,333 s each on 4 vCPUs (AMD EPYC, Intel Xeon).", "r²SCAN relaxation, 127 runs (150 atoms): 107 to 1,980 s each on 16 vCPUs (AMD EPYC, Intel Xeon).", "HSE06 single point, 4 runs (150 atoms): 478 to 861 s each on 16 vCPUs (AMD EPYC, Intel Xeon)."]}